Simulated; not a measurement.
{"formula": "Hf3Co2NiGa3", "space_group": "P-62m", "property": "magnetic ordering temperature, exchange couplings and magnons", "method": {"name": "r²SCAN linear response, with a classical Monte Carlo", "program": "The DFT code and UppASD 6.0.2"}, "notes": ["The spins are turned slightly, with all the electrons free to relax, and the energy is mapped on E = −Σ J e·e over pairs of unit vectors, so a positive J favours parallel spins.", "The Curie–Weiss temperature is much rougher than an ordering temperature, and can have the wrong sign where couplings compete.", "A coupling's neighbours are the number of such pairs that an atom of its first site has, on average.", "The values leave out spin–orbit coupling.", "The remaining notes are on the crystal's structure and ground state.", "r²SCAN can give a metal moments that are too large, or that the real one lacks, and can choose the wrong order."], "caution": "Some of these results are doubtful; see the notes after them.", "values": {"neel_temperature_K": 292, "mean_field_temperature_K": 428, "curie_weiss_temperature_K": 152, "model_keeps_the_order": true, "magnon_bandwidth_meV": 576, "fastest_magnon_speed_km_per_s": 140, "slowest_magnon_speed_km_per_s": 66, "mean_spins_with_what_they_induce_μB": {"Co": 0.5}, "chief_couplings": [{"pair": "Co–Co", "distance_Å": 3.25, "neighbours": 2, "spins": "parallel", "J_meV": 25.3}, {"pair": "Co–Co", "distance_Å": 4.01, "neighbours": 3, "spins": "opposed", "J_meV": -9.6}, {"pair": "Co–Co", "distance_Å": 5.16, "neighbours": 6, "spins": "opposed", "J_meV": -1.6}, {"pair": "Co–Co", "distance_Å": 6.5, "neighbours": 2, "spins": "parallel", "J_meV": 11.3}, {"pair": "Co–Co", "distance_Å": 7.63, "neighbours": 6, "spins": "opposed", "J_meV": 0.7}, {"pair": "Co–Co", "distance_Å": 9.74, "neighbours": 2, "spins": "parallel", "J_meV": 1.6}]}, "structure": {"cell": {"a": 6.939, "c": 3.248}, "sites": [["Hf", "3f", 0.4014, 0, 0], ["Co", "2d", "1/3", "2/3", 0.5], ["Ni", "1a", 0, 0, 0], ["Ga", "3g", 0.736, 0, 0.5]], "relaxed_in": "r²SCAN", "starting_structure": "a calculated one from the Open Quantum Materials Database"}, "ground_state": {"method": "r²SCAN", "program": "dft", "energy_above_hull_meV_per_atom": 0, "magnetic_order": "antiferromagnetic"}, "notes_on_the_results": {"notes": ["In this calculation it is a metal.", "All of one atom's couplings add up to: Co +111 meV. In such a sum each counts as positive where it favours this order. The model fades them out between 12 and 24 Å, and each sum is of the faded ones, though the chief couplings are given whole. In the model, parallel spins lie 36 meV per spin above this order, with the structure held.", "In the model this order is stable against every small turn, so no spiral, canting or other order lies lower.", "Moments this small change their size as they turn, which the model leaves out, so the temperatures may be wrong by a factor of two or more.", "The magnons are from linear spin-wave theory without anisotropy. The higher magnons would be broadened by the electrons' spin flips. The model holds these small moments at a fixed size, so its magnons may be far off.", "The response is on a k-mesh of 735 points, with a smearing of 0.1 eV.", "A metal's distant couplings converge slowly. In our test on 142 metals of up to 16 atoms, by the force theorem, a k-mesh 1.5 times as fine, with the couplings faded out by 36 Å, changed the mean-field temperature by a median 1%. It changed those stiffnesses and magnon speeds that we would give as values by a median 3%, and one in ten by over 14%, and it reversed the order's stability against small turns in 9 of the metals."]}, "run_times": {"this_property": ["r²SCAN single point (9 atoms, 144 k-points, spin-polarised, light settings): 17 s on 4 vCPUs (AMD EPYC).", "r²SCAN single point with exchange couplings (9 atoms, 735 k-points, spin-polarised): 10 min on 8 vCPUs (Intel Xeon).", "UppASD, classical Heisenberg Monte Carlo temperature scan with the model's ground state and spin waves (2 spins and 836 couplings per cell, supercells of some thousands of spins): 6.0 min on 2 vCPUs (AMD EPYC).", "Together these used 96 vCPU-minutes."]}}